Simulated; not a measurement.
{"formula": "Mg4Pd3Sn8", "space_group": "P-4m2", "property": "optical response and colour of a metal", "method": {"name": "r²SCAN", "program": "dft", "known_error": "In our tests on 21 metals, its reflectance near 633 nm missed the measured one by 4 percentage points in the median, but by 19 to 28 in copper, TiN and AuAl₂, and in an earlier test by 38 in VN."}, "notes": ["The spectrum is that of independent particles, without local fields or spin–orbit coupling. The free electrons' damping isn't calculated, but taken as 0.1 eV. The transitions between bands are smeared by 0.1 eV, and their lifetimes, which would smooth peaks and dips, are left out.", "A reflectance is a flat surface's at normal incidence, and the colour is that of its mirror reflection in daylight. They and ε are means over polarisations. The film is free-standing and has that mean ε, and the sunlight is AM1.5G. The sphere is far smaller than the wavelength, and a value for a range is a mean over photon energy.", "The lowest plasmon is taken as the first energy at which ε₁ rises through zero with an ε₂ under 2, or under 5 if that zero is sharp. The strongest peak of energy loss can lie far higher. Over 8 eV ε₁ often grazes zero, so the plasmon can be many eV wide, and another zero could have counted. Its energy hasn't been tested against measurement.", "The remaining notes are on the crystal's structure and ground state.", "r²SCAN puts grey tin, the reference for Sn, about 0.1 eV per atom too far below white tin, the metal (against the real difference in Mehl et al., arXiv:2010.07168). So a metal's formation energy can be about 0.1 eV too high for each Sn atom, as our fit to measured intermetallics also finds, with a wide scatter. That changes its energy above the hull only where elemental Sn is a competing phase."], "structure": {"cell": {"a": 4.372, "c": 17.885}, "sites": [["Mg", "2g", 0, 0.5, 0.0978], ["Mg", "2g", 0, 0.5, 0.5901], ["Pd", "1a", 0, 0, 0], ["Pd", "1b", 0.5, 0.5, 0], ["Pd", "1c", 0.5, 0.5, 0.5], ["Sn", "2e", 0, 0, 0.2862], ["Sn", "2f", 0.5, 0.5, 0.2286], ["Sn", "2g", 0, 0.5, 0.4116], ["Sn", "2g", 0, 0.5, 0.9042]], "relaxed_in": "r²SCAN", "starting_structure": "a calculated one from the Alexandria database"}, "values": {"unscreened_plasma_energy_of_free_electrons_eV": 4.91, "least_unscreened_plasma_energy_over_polarisations_eV": 3.84, "polarisation_of_plasmon_and_onset": "across c", "lowest_plasmon_eV": 13.47, "interband_onset_eV": null, "reflectance_percent": {"450 nm": 69, "550 nm": 71, "633 nm": 70, "650 nm": 70}, "permittivity_at_633_nm": {"ε1": -15, "ε2": 25}, "interband_ε2": {"0.5 eV": 142, "0.75 eV": 71, "1 eV": 46, "1.25 eV": 30, "1.5 eV": 33, "2 eV": 24, "3 eV": 12, "5 eV": 4.0}, "plasmonic_quality_−ε1/ε2_at_633_nm": 0.61, "colour_CIELAB": {"L*": 87, "a*": 0, "b*": 1, "C*": 1}, "sunlight_absorbed_by_an_opaque_piece_percent": 26, "daylight_through_a_10_nm_film_percent": 18, "width_of_hyperbolic_range_eV": 0.0, "absorption_of_a_small_sphere_in_water_um2_per_um3": {"400 to 700 nm": 12, "700 to 1350 nm": 3.3}, "mean_interband_ε2_from_800_to_2500_nm": 56}, "ground_state": {"method": "r²SCAN", "program": "dft", "energy_above_hull_meV_per_atom": 111, "magnetic_order": "none"}, "notes_on_the_results": {"notes": ["The free electrons' plasma energy is 4.91 eV (5.4 across c and 3.8 along c). The plasmon is given for light polarised across c, where the crystal conducts best. With the transitions between bands, the lowest plasmon lies at 13.47 eV, where that polarisation's ε₁ rises through zero and ε₂, with the free electrons' part, is 0.49.", "For light polarised across c, the ε₂ of the transitions between bands is already over 1 at 0.3 eV, the lowest energy that is looked at, so no onset is given. A clear window, in which it stays under 1 just above the plasmon, is looked for only where the plasmon lies under 5 eV.", "At 633 nm, depending on the polarisation, it reflects 72% across c and 67% along c, a contrast of 5 points.", "The absorption of a small sphere of it in water has no strong, clear peak between 0.5 and 5 eV, but rises to 125 μm² per μm³ by 5 eV. The sphere's plasmon needs ε₁ near −3.5 and a small ε₂."]}, "run_times": {"this_property": ["r²SCAN single point with independent-particle optics (15 atoms, 196 k-points, 98-point k-mesh for the optics, 218 bands, k·p interpolation between the k-points): 2.1 min on 4 vCPUs (AMD EPYC)."]}}